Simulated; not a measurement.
{"material": "I4₁/amd ZrSiO₄(110) on Im-3m Fe(110)", "what": "A dielectric film's permittivity, and the inverse capacitance of its ideal interface, calculated in r²SCAN+rVV10", "check_against_measurements": "The interface capacitance from this method failed its check against measurements, so it is only an ideal, abrupt interface's and shouldn't be taken for a real device's. On six measured capacitors it did worse than guessing, being about 60 m²/F too low for two of amorphous Al₂O₃, for which sapphire stood in, and from 7 too low to 9 too high for the others. The permittivities were far better than guessing, but also missed the bars that were set beforehand: the static one through a few crystals with soft modes, and the electronic one narrowly.", "cell": {"method": "Both lattices are from r²SCAN+rVV10 in VASP, and the electrode is strained to fit the film. This is the pair's smallest fit, whose faces needn't be those that would grow. The learned potential PET-MAD, with D3's dispersion, relaxed 32 placings and chose the endings and how the two lie. The potential has no spin, so it held the electrode rigid, with stand-ins for any Fe or Co. r²SCAN+rVV10 in our DFT code then relaxed the stack to 0.01 eV/Å, within any symmetry that it nearly had, and with the electrode's last 3 Å held where that potential left it. In DFT the electrode started as a ferromagnet. It wasn't searched for unstable modes, and nothing tests whether the two would react.", "film": {"bulk_lattice_lengths_A": [6.605, 6.605, 5.99], "atoms": 120, "thickness_between_outer_atoms_A": 22.9, "plane_at_the_interface_before_relaxing": "4 O"}, "electrode": {"bulk_lattice_lengths_A": [2.855, 2.855, 2.855], "atoms": 50, "thickness_between_outer_atoms_A": 8.3, "plane_at_the_interface_before_relaxing": "10 Fe", "strain_in_the_plane": "+1.3% and −4.1%"}, "shortest_distance_across": "2.04 Å, from the electrode's Fe to the film's O"}, "definitions": "The permittivity is along the film's normal. For a film of thickness t, 1/C per area is t/(ε ε₀) plus this one interface's inverse capacitance, and a capacitor's other interface adds its own. t counts from where the film would begin if all its atoms had the density of its middle, and each Å by which that plane is moved into the film adds 11.29/ε m²/F. A negative value only means that the film acts thinner than t. The added oxide thickness is the same quantity in Å of SiO₂. The electrode's imperfect screening is included. A small part of that, the Fermi level's rise within its bands, was worked out from its levels outside the program. Here t counts from 1.30 Å above the electrode's highest atom. Our DFT code's own output counts t from the input's dielectric_boundary, midway between the two sides, and lacks that small part, so it prints another value.", "with_relaxed_ions": {"method": "r²SCAN+rVV10, on 5×3 k-points with 0.15 eV of Gaussian smearing. A charged sheet over the film draws in 3×10¹² electrons per cm², and the values come from a straight line through the potential's change in the film. The ions relax in its field, at 0 K, with the film free along its normal and in shear but clamped in its plane. Constant forces cancel those that the first relaxation left.", "program": "Our DFT code (PAW, 500 eV)", "known_error": "The permittivity was a median of 4% from measurements at room temperature, on 39 crystals, but four of the five measured above 30 came out 18 to 110% too high. The inverse capacitance failed its check, and in trials on about 40 stacks a thicker film, a tighter relaxation or an electrode's finer k-mesh moved it by up to 0.8 m²/F, but for one that then fell into another structure.", "moment_of_the_cell_bohr_magnetons": 133.5, "errors_from_the_lines_bend_and_any_leak_alone": {"permittivity": 0.004, "inverse_capacitance_m2_per_F": 0.004}, "static_permittivity": 12.4, "inverse_interface_capacitance_m2_per_F": 0.1, "added_oxide_thickness_A": 0.0}, "with_frozen_ions": {"method": "r²SCAN+rVV10, on 5×3 k-points with 0.15 eV of Gaussian smearing. A charged sheet over the film draws in 3×10¹² electrons per cm², and the values come from a straight line through the potential's change in the film. The ions are frozen.", "program": "Our DFT code (PAW, 500 eV)", "known_error": "The permittivity was 5% too high on average, against 36 measured crystals. This inverse capacitance wasn't compared with measurements. A k-mesh twice as fine moved it by up to 0.3 m²/F on ten electrodes. VASP repeated it within 0.5 on five of the six stacks that had a value in both codes.", "moment_of_the_cell_bohr_magnetons": 133.5, "errors_from_the_lines_bend_and_any_leak_alone": {"permittivity": 0.004, "inverse_capacitance_m2_per_F": 0.04}, "electronic_permittivity": 3.83, "inverse_interface_capacitance_m2_per_F": -1.6, "added_oxide_thickness_A": -0.5}, "bulk_crystal": {"method": "The dielectric response of the film's bulk crystal in r²SCAN+rVV10, along the film's normal, at 0 K and in a fixed cell", "program": "our DFT code", "known_error": "Against measurements, the electronic value was 5% too high on average (41 crystals). The static one was a median of 5% off (43), but up to 60% too high where a mode is soft, and over three times too high in rutile.", "pressure_at_this_lattice_GPa": -0.2, "static_permittivity": 12.5, "electronic_permittivity": 3.83}, "structure": {"about": "As relaxed above. The first 120 atoms are the film's.", "cell_in_the_plane_A": [[5.548, 0.0], [0.918, 10.084]], "symbols": "O O Zr Si O O O O Zr Si O O O O Zr Si O O O O Zr Si O O O O Zr Si O O O O Zr Si O O O O Zr Si O O O O Zr Si O O O O Zr Si O O O O Zr Si O O O O Zr Si O O O O Zr Si O O O O Zr Si O O O O Zr Si O O O O Zr Si O O O O Zr Si O O O O Zr Si O O O O Zr Si O O O O Zr Si O O O O Zr Si O O Fe Fe Fe Fe Fe Fe Fe Fe Fe Fe Fe Fe Fe Fe Fe Fe Fe Fe Fe Fe Fe Fe Fe Fe Fe Fe Fe Fe Fe Fe Fe Fe Fe Fe Fe Fe Fe Fe Fe Fe Fe Fe Fe Fe Fe Fe Fe Fe Fe Fe", "positions_A": "5.82 3.61 38.73; 2.96 1.43 38.73; 4.39 2.52 37.71; 0.46 5.04 37.94; 4.66 4.74 36.99; 4.12 0.30 36.99; 2.94 2.94 36.30; 0.29 2.10 36.30; 3.23 5.04 35.47; 1.61 2.52 35.45; 1.47 3.88 34.59; 1.76 1.16 34.59; 4.53 1.15 33.99; 4.25 3.89 33.99; 0.46 5.04 33.13; 4.39 2.52 33.13; 3.09 2.08 32.26; 5.69 2.96 32.26; 1.30 0.44 31.65; 1.93 4.60 31.65; 1.61 2.52 30.79; 3.23 5.04 30.79; 5.40 1.37 29.93; 3.38 3.67 29.93; 0.60 3.67 29.32; 2.63 1.37 29.32; 4.39 2.52 28.46; 0.46 5.04 28.46; 4.70 4.60 27.60; 4.08 0.44 27.60; 2.92 2.96 26.98; 0.31 2.08 26.98; 3.23 5.04 26.12; 1.61 2.52 26.12; 1.47 3.89 25.26; 1.76 1.15 25.26; 4.53 1.15 24.65; 4.24 3.89 24.65; 2.77 0.00 23.79; 4.39 2.52 23.79; 3.09 2.08 22.93; 5.69 2.96 22.93; 1.30 0.44 22.32; 1.93 4.60 22.32; 1.61 2.52 21.45; 3.23 5.04 21.46; 5.40 1.37 20.59; 3.38 3.67 20.59; 0.62 3.67 19.98; 2.61 1.37 19.98; 4.39 2.52 19.11; 0.47 5.04 19.11; 4.73 4.56 18.24; 4.05 0.48 18.24; 2.92 2.96 17.62; 0.31 2.08 17.62; 6.44 10.08 16.81; 1.61 2.52 16.77; 1.49 3.90 15.87; 1.74 1.15 15.87; 3.50 8.66 38.73; 0.64 6.47 38.73; 2.07 7.56 37.71; 3.69 10.08 37.94; 2.34 9.78 36.99; 1.80 5.34 36.99; 6.17 7.99 36.30; 3.52 7.14 36.30; 5.55 0.00 35.47; 4.85 7.56 35.45; 4.70 8.93 34.59; 4.99 6.20 34.59; 2.21 6.20 33.99; 1.93 8.93 33.99; 3.69 10.08 33.13; 2.07 7.56 33.13; 0.77 7.13 32.26; 3.38 8.00 32.26; 4.54 5.48 31.65; 5.16 9.65 31.65; 4.85 7.56 30.79; 0.92 10.08 30.79; 3.09 6.41 29.93; 1.06 8.72 29.93; 3.84 8.72 29.32; 5.86 6.41 29.32; 2.07 7.56 28.46; 3.69 10.08 28.46; 2.39 9.65 27.60; 1.76 5.48 27.60; 6.15 8.00 26.98; 3.54 7.12 26.98; 0.92 10.08 26.12; 4.85 7.56 26.12; 4.70 8.93 25.26; 4.99 6.19 25.26; 2.22 6.20 24.65; 1.93 8.93 24.65; 6.01 5.04 23.79; 2.07 7.56 23.79; 0.77 7.12 22.93; 3.38 8.00 22.93; 4.54 5.48 22.32; 5.16 9.65 22.32; 4.85 7.56 21.45; 0.91 10.09 21.46; 3.08 6.41 20.60; 1.06 8.72 20.60; 3.84 8.73 19.98; 5.85 6.40 19.98; 2.07 7.56 19.13; 3.68 10.09 19.11; 2.41 9.62 18.23; 1.74 5.50 18.23; 6.16 8.02 17.67; 3.54 7.11 17.67; 3.26 5.05 16.81; 4.85 7.56 16.83; 4.66 8.95 15.98; 5.04 6.17 15.98; 5.68 4.54 6.00; 4.30 4.54 8.05; 5.68 4.54 10.09; 4.31 4.54 12.14; 5.65 4.51 14.32; 0.32 0.50 6.00; 4.48 0.50 8.05; 0.32 0.50 10.10; 4.47 0.50 12.14; 0.33 0.54 14.15; 4.39 2.52 6.00; 3.00 2.52 8.05; 4.39 2.52 10.08; 3.00 2.53 12.08; 4.39 2.52 14.06; 2.91 4.54 6.00; 1.52 4.54 8.05; 2.91 4.54 10.10; 1.49 4.55 12.15; 2.90 4.50 14.15; 5.49 8.57 6.00; 4.11 8.57 8.05; 5.49 8.57 10.10; 4.11 8.56 12.16; 5.57 8.62 14.19; 3.10 0.50 6.00; 1.71 0.50 8.05; 3.10 0.50 10.09; 1.73 0.49 12.15; 3.13 0.53 14.32; 1.61 2.52 6.00; 5.78 2.52 8.05; 1.61 2.52 10.08; 5.77 2.51 12.08; 1.61 2.52 14.05; 4.20 6.55 6.00; 2.81 6.55 8.05; 4.20 6.56 10.10; 2.81 6.55 12.13; 4.13 6.51 14.19; 2.72 8.57 6.00; 1.33 8.57 8.05; 2.72 8.57 10.10; 1.34 8.58 12.13; 2.69 8.55 14.18; 1.43 6.55 6.00; 5.59 6.55 8.05; 1.43 6.55 10.10; 5.59 6.56 12.16; 1.46 6.57 14.18"}, "run_times": ["structure search with the learned potential PET-MAD and D3 (170 atoms): 726 s on 16 vCPUs (AMD EPYC).", "r²SCAN+rVV10 relaxation of the stack in our DFT code (170 atoms): 754 s on 32 vCPUs (AMD EPYC).", "r²SCAN+rVV10 gating of the stack with frozen ions in our DFT code (170 atoms): 1,088 s on 32 vCPUs (AMD EPYC).", "r²SCAN+rVV10 gating of the stack with relaxed ions in our DFT code (170 atoms): 3,488 s on 60 vCPUs (Intel Xeon).", "r²SCAN+rVV10 dielectric response of the bulk crystal in our DFT code (12 atoms): 70 s on 16 vCPUs (Intel Xeon)."]}